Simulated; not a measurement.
{"formula": "NbRu3", "space_group": "Pm-3m", "property": "thermal expansion", "method": {"name": "the quasi-harmonic approximation to first order (Grüneisen's relation), by finite displacements in r²SCAN", "program": "The DFT code for the forces and stresses, with our own scripts for the phonons and their sums", "known_error": "In our test of r²SCAN on 24 metals, mostly elements, the mean coefficient near 300 K was typically 10% from the measured one, and nine in ten were within 27%."}, "notes": ["The phonons are frozen waves at 3 special wavevectors, in supercells of up to 16 atoms, with the crystal pulled and pushed by up to 0.8%.", "The modes and the stiffness are kept as at 0 K, so above 300 K a real crystal's coefficient usually rises further than these do.", "The full quasi-harmonic approximation, which lets the crystal soften as it swells, is no surer than the first order. Here the full approximation takes each frequency as a straight line in the strain. In our test on seven cubic crystals, a fifth to a third of its rise over the first-order value came from that simplification.", "In our test, a finer set of wavevectors typically moved the Grüneisen parameter of a group of modes by under 0.1, but by up to 0.4, and its mean frequency by up to 6%.", "The listed modes are at the volume of 0 K, and their Grüneisen parameters are for pressure from all sides. A single mode's is less sure than a group's, above all at a low frequency.", "Left out are defects, melting and other changes of phase, and any anharmonicity beyond the modes' shift with strain.", "A mean coefficient is over the directions, and at one temperature unless a range is named. The bulk moduli are Reuss's bound. Those at 0 and 300 K are the static lattice's at those temperatures' volumes, so they have only the softening that comes from swelling. The modes are grouped by frequency, and their Grüneisen parameters are weighted by heat capacity. Those, the thermal pressures and any compliances are at the volume of 0 K with zero-point motion, and the mean coefficient is the thermal pressure over three times the modulus there.", "Wavevectors q are in the reciprocal axes of the conventional cell.", "The remaining notes are on the crystal's structure and ground state.", "A real form can lie above another if it is made at high pressure or temperature. DFT can also misrank two forms, as r²SCAN puts rutile above anatase, and hcp Co above bcc."], "caution": "The crystal's structure or ground state is in some doubt; see the notes after the results.", "structure": {"cell": {"a": 3.872}, "sites": [["Nb", "1a", 0, 0, 0], ["Ru", "3c", 0, 0.5, 0.5]], "relaxed_in": "r²SCAN", "starting_structure": "a calculated one from the Materials Project"}, "values": {"mean_linear_expansion_at_300_K_1e-6_per_K": 8.3, "mean_linear_expansion_by_temperature_1e-6_per_K": {"100 K": 5.7, "200 K": 7.8, "300 K": 8.3, "400 K": 8.5, "500 K": 8.7, "700 K": 8.9, "1000 K": 9.0, "1300 K": 9.2}, "mean_linear_expansion_from_300_to_1000_K_1e-6_per_K": 8.8, "fully_quasi_harmonic_expansion_at_300_K_1e-6_per_K": 8.8, "electrons_part_of_expansion_1e-6_per_K": 0.1, "mean_gruneisen_parameter_at_300_K": 2.52, "mean_frequency_by_third_of_the_modes_cm-1": {"lowest": 114, "middle": 153, "highest": 195}, "gruneisen_parameter_by_third_of_the_modes": {"lowest": 2.2, "middle": 2.5, "highest": 2.9}, "part_of_mean_expansion_by_third_of_the_modes_1e-6_per_K": {"lowest": 2.5, "middle": 2.7, "highest": 3.0}, "thermal_pressure_at_300_K_MPa_per_K": 7.1, "zero_point_swelling_percent_of_volume": 0.29, "volume_at_300_K_Å3_per_atom": 14.63, "density_at_300_K_g_per_cm3": 11.24, "static_bulk_modulus_GPa": 286, "bulk_modulus_at_0_K_GPa": 283, "bulk_modulus_at_300_K_GPa": 277, "heat_capacity_at_constant_pressure_at_300_K_J_per_K_mol_atoms": 25.0, "specific_heat_at_300_K_J_per_g_K": 0.253, "electrons_part_of_heat_capacity_J_per_K_mol_atoms": 0.8, "calculated_wavevectors": [{"at": "q = (1/4, 0, 0)", "percent_of_zone": 25.0, "modes_as_cm-1_and_gruneisen_parameter": [[79, 1.8], [79, 1.8], [119, 1.9], [141, 2.9], [141, 2.9], [151, 2.7], [153, 3.0], [153, 3.0], [156, 2.6], [196, 3.02], [200, 3.03], [200, 3.03]]}, {"at": "q = (1/2, 1/4, 0)", "percent_of_zone": 50.0, "modes_as_cm-1_and_gruneisen_parameter": [[106, 2.1], [114, 1.9], [135, 2.3], [142, 2.1], [144, 2.3], [145, 2.2], [176, 2.83], [182, 2.92], [188, 2.96], [189, 2.58], [198, 2.65], [202, 2.6]]}, {"at": "q = (1/2, 1/2, 1/4)", "percent_of_zone": 25.0, "modes_as_cm-1_and_gruneisen_parameter": [[103, 2.7], [103, 2.7], [111, 2.3], [118, 3.0], [126, 2.6], [134, 1.9], [147, 2.2], [147, 2.2], [193, 3.35], [193, 3.35], [196, 3.24], [200, 3.31]]}]}, "ground_state": {"method": "r²SCAN", "program": "dft", "energy_above_hull_meV_per_atom": 46, "magnetic_order": "none"}, "notes_on_the_results": {"notes": ["The wavevectors were chosen by the learned potentials PET-OMAD and PET-MAD, which give 7.9 and 9.5 × 10⁻⁶/K for the mean coefficient, on structures that the potentials relaxed and DFT didn't. In our tests such a set typically missed a denser one's mean coefficient by 1%, and one time in ten by 4%.", "No mode at these wavevectors has a negative Grüneisen parameter.", "In DFT the crystal has no imaginary mode at the wavevectors that were calculated for these numbers, near the volume that zero-point motion gives it. The electrons are smeared by 0.25 eV, which can hide an instability that comes from states near the Fermi level. The crystal is stable throughout the zone in the learned potentials PET-OMAD, PET-MAD and PET-OMat, on structures that the potentials relaxed and DFT didn't.", "A separate calculation of its harmonic spectrum, by frozen waves, found no imaginary mode at its own wavevectors.", "The remaining notes are on the crystal's structure and ground state.", "Another structure of this formula, one from our own calculations in space group C2/m, lies 40 meV per atom below the crystal."]}, "run_times": {"this_property": ["The learned potential PET-OMAD, relaxation, and quasi-harmonic phonons in supercells (4-atom unit cell): 21 s on 4 vCPUs (Intel Xeon).", "The learned potential PET-MAD, relaxation, and quasi-harmonic phonons in supercells (4-atom unit cell): 34 s on 4 vCPUs (Intel Xeon).", "The learned potential PET-OMat, relaxation, and quasi-harmonic phonons in supercells (4-atom unit cell): 21 s on 4 vCPUs (Intel Xeon).", "r²SCAN single point, 6 runs (4 atoms, 2,916 k-points): 7 to 11 s each on 4 vCPUs (AMD EPYC), summing to 49 s.", "r²SCAN single point, 12 runs (16 atoms): from 14 s to 44 s (both of those: 140 k-points) on 16 vCPUs, summing to 4.6 min.", "Together these used 81 vCPU-minutes."]}}